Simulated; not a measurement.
{"formula": "IF3", "space_group": "Pnma", "property": "band gap", "method": {"name": "HSE06, without phonons or spin–orbit coupling, but for the values that name the coupling", "program": "dft", "known_error": ""}, "notes": ["HSE06's band edges were sought on its k-mesh, at points where the ground state's bands lie at or near their edges, and where its own levels pointed to a narrower gap. So a place that symmetry doesn't fix is usually taken from those bands, and is only rough.", "The change that spin–orbit coupling makes to the gap is from HSE06 made self-consistent with it.", "Coordinates of k are in the reciprocal axes of the conventional cell."], "structure": {"cell": {"a": 8.586, "b": 6.608, "c": 4.612}, "sites": [["I", "4c", 0.1876, 0.25, -0.0073], ["F", "4c", 0.0662, 0.25, 0.3335], ["F", "8d", 0.1672, 0.548, 0.0617]], "relaxed_in": "r²SCAN+rVV10", "starting_structure": "a calculated one from the Materials Project"}, "values": {"band_gap_eV": 3.59, "gap_type": "indirect", "valence_top_at": "near k = (0, 0, 0.42)", "conduction_bottom_at": "near k = (0.04, 0.43, 0.37)", "least_direct_gap_eV": 3.68, "least_direct_gap_at": "zone-boundary point k = (0, 0.5, 0.5)", "band_gap_with_spin_orbit_eV": 3.62, "least_direct_gap_with_spin_orbit_eV": 3.71}, "ground_state": {"method": "r²SCAN+rVV10", "program": "dft", "energy_above_hull_meV_per_atom": 101, "band_gap_eV": 2.52, "band_gap_with_spin_orbit_eV": 2.53, "magnetic_order": "none"}, "run_times": {"this_property": ["HSE06 single point with band energies, 2 runs (16 atoms): 7 s (18 k-points, bands at 3 k-points) and 15 s (54 k-points, bands at 7 k-points) on 16 vCPUs (AMD EPYC).", "HSE06+SOC single point with band energies (16 atoms, 18 k-points, bands at 3 k-points): 51 s on 16 vCPUs (AMD EPYC).", "Together these used 19 vCPU-minutes."]}}